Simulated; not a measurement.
{"formula": "Ta4CoC2", "space_group": "Cmcm", "property": "relaxed structure and formation energy", "method": {"name": "r²SCAN", "program": "dft", "known_error": "On magnetic metals in our tests, it missed measured formation enthalpies by 0.08 eV per atom and volumes by 2% on average. Its competing phases and elements may have used any of our builds. Put on one zero, their energies agreed within 0.13 meV per atom in nine of ten, but about one magnetic run in fifty ended in another state."}, "notes": ["A learned potential took the relaxation's first steps, and DFT finished it. No distortion of lower symmetry was looked for, except any that an order of spins or orbitals brings, so the crystal may be unstable against one.", "The values with spin–orbit coupling rest on a further run, with no atom moved and the spins started along c. All the others leave it out.", "The hull is built from a list of measured and predicted phases of these elements, in the same method. Most of those were relaxed by a learned potential and then loosely by DFT, which in a few left the potential's cell as it was.", "In our tests the cohesive energies of 22 transition metals missed by 0.4 eV per atom on average, and a compound carries its elements' errors in proportion.", "The states at the Fermi level are averaged over about 0.1 eV.", "A label such as Ta1 counts that element's sites, in the structure's order.", "Our list of phases has no other structure of this formula, so none was compared.", "r²SCAN puts the magnetic metals Cr, Fe and Co too low in energy beside many of their compounds, so one that has been made can seem unstable, most of all where that element is among its competing phases. In our tests, the formation energies of CoSb, Co₂P, Zr₂Co, HfCo₂, FeGe, FeSi and Cr₃Si lay about 0.1 to 0.2 eV per atom above measured ones, but those of Pt's alloys with Cr or Fe (CrPt₃, FePt, FePt₃ and Fe₃Pt) lay about as far below.", "r²SCAN can give a metal moments that are too large, or that the real one lacks, and can choose the wrong order."], "values": {"formation_energy_eV_per_atom": -0.553, "energy_above_hull_meV_per_atom": 45, "cohesive_energy_eV_per_atom": 7.95, "band_gap_eV": 0.0, "states_at_fermi_level_per_eV_per_atom": 0.52, "unenhanced_sommerfeld_coefficient_mJ_per_K2_per_mol_of_atoms": 1.23, "density_g_per_cm3": 14.49, "volume_Å3_per_atom": 13.21, "magnetic_order": "antiferromagnetic", "kind_of_order_is_decided_in_this_method": true, "net_moment_μB_per_formula_unit": 0.0, "formation_energy_with_spin_orbit_eV_per_atom": -0.558, "band_gap_with_spin_orbit_eV": 0.0, "states_at_fermi_level_with_spin_orbit_per_eV_per_atom": 0.48, "dimensions_of_bonding": 3, "is_polar": false, "nearest_neighbours_Å": {"Ta–C": 2.17, "Ta–Co": 2.48}, "neighbours": {"Ta1": "4 C at 2.24 Å, 2 Co at 3.01 Å and 12 Ta (2 at 3.10, 6 at 3.15 and 4 at 3.28 Å)", "Ta2": "2 C at 2.19 Å (144° apart), 2 Co at 2.48 Å and 10 Ta (4 at 3.03, 2 at 3.15 and 4 at 3.28 Å)", "Ta3": "3 C (1 at 2.17 and 2 at 2.19 Å), 2 Co at 2.55 Å and 10 Ta at 2.97 to 3.15 Å", "Co": "8 Ta (2 at 2.48, 4 at 2.55 and 2 at 3.01 Å)", "C": "6 Ta (1 at 2.17, 3 at 2.19 and 2 at 2.24 Å) [CTa₆ octahedron, angles 86 to 96°]"}, "shortest_distances_of_other_pairs_Å": {"Co–Co": 3.15}, "lowest_mixture_of_other_formulas": [{"formula": "Ta2C", "space_group": "P-3m1", "share_of_atoms": 0.857, "formation_energy_eV_per_atom": -0.698, "structure_is_from": "the Materials Project"}, {"formula": "Co", "share_of_atoms": 0.143}], "energy_above_that_mixture_meV_per_atom": 45}, "structure": {"cell": {"a": 3.154, "b": 10.547, "c": 11.117}, "sites": [["Ta", "4a", 0, 0, 0], ["Ta", "4c", 0, 0.428, 0.25], ["Ta", "8f", 0, 0.2695, 0.6114], ["Co", "4c", 0, 0.109, 0.25], ["C", "8f", 0, 0.3642, 0.0622]], "relaxed_in": "r²SCAN", "before_relaxation": {"source": "a calculated one from the Alexandria database", "space_group": "Cmcm", "cell": {"a": 3.18, "b": 10.559, "c": 11.148}, "sites": [["Ta", "4a", 0, 0, 0], ["Ta", "4c", 0, 0.4297, 0.25], ["Ta", "8f", 0, 0.2691, 0.6111], ["Co", "4c", 0, 0.1086, 0.25], ["C", "8f", 0, 0.3643, 0.0623]]}}, "notes_on_the_results": {"notes": ["Through its 4 C, Ta1 shares edges with 4 Ta, and corners with 12 Ta (Ta–C–Ta 91 to 176°). Through its 2 C, Ta2 shares corners with 10 Ta (Ta–C–Ta 88 to 171°). Through its 3 C, Ta3 shares edges with 3 Ta, and corners with 9 Ta (Ta–C–Ta 88 to 176°). That count leaves out Co.", "The formation energy is relative to bcc Ta, ferromagnetic fcc Co (lower in r²SCAN than its usual form) and graphite.", "The relaxed crystal is itself among the listed phases, one from Alexandria."]}, "run_times": {"relaxation_and_ground_state": ["The learned potential PET-OMat, first guess at the structure, which DFT may not use (14 atoms): 7 s on 4 vCPUs (Intel Xeon).", "r²SCAN single point, 5 runs: from 22 s (14 atoms, 192 k-points, light settings) to 2.1 min (56 atoms, 48 k-points, spin-polarised, light settings) on 4 vCPUs, summing to 3.9 min.", "r²SCAN single point, 13 runs (spin-polarised): from 20 s (28 atoms, 96 k-points, light settings) to 3.4 min (56 atoms, 144 k-points) on 16 vCPUs, summing to 10 min.", "r²SCAN relaxation (14 atoms, 240 k-points, spin-polarised, 6 steps): 70 s on 4 vCPUs (AMD EPYC).", "r²SCAN relaxation, 2 runs (spin-polarised, 5 steps): 25 s (28 atoms, 96 k-points) and 76 s (56 atoms, 48 k-points) on 16 vCPUs (AMD EPYC).", "r²SCAN single point with band energies (56 atoms, 144 k-points, bands at 128 k-points, spin-polarised): 4.5 min on 16 vCPUs (AMD EPYC).", "r²SCAN single point with density of states (56 atoms, 24 k-points, 192-point k-mesh for the density of states, spin-polarised): 72 s on 16 vCPUs (Intel Xeon).", "r²SCAN+SOC single point with density of states (56 atoms, 24 k-points, 192-point k-mesh for the density of states): 7.9 min on 16 vCPUs (AMD EPYC).", "Together these used 7.1 vCPU-hours."]}}